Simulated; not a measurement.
{"formula": "CsRu(PO4)2", "space_group": "R-3", "property": "refractive index and optical absorption", "method": {"name": "r²SCAN by independent particles, moved to HSE06's gap, without excitons, local fields, phonons or spin–orbit coupling", "program": "dft", "known_error": "We have no test on magnets, and in our tests on 54 other crystals with direct gaps over 1.2 eV, it missed the refractive index measured below the gap by 3% on average."}, "notes": ["The onsets share the error of HSE06's gap. In our one test on a magnet of a 4d or 5d metal HSE06's gap was about 2 eV wider than the measured one, and in 44 magnetic insulators of 3d metals it missed by 0.7 eV on average.", "The remaining notes are on the crystal's structure and ground state.", "r²SCAN can choose the wrong magnetic order, or give one to a crystal that really has none."], "caution": "Some of these results are doubtful; see the notes after them.", "structure": {"cell": {"a": 4.841, "c": 27.468}, "sites": [["Cs", "3a", 0, 0, 0], ["Ru", "3b", 0, 0, 0.5], ["P", "6c", 0, 0, 0.228], ["O", "6c", 0, 0, 0.282], ["O", "18f", 0.0157, 0.387, 0.8741]], "relaxed_in": "r²SCAN", "starting_structure": "a calculated one from the Alexandria database"}, "values": {"refractive_index_at_long_wavelengths": 2.05, "electronic_permittivity": 4.22, "refractive_index_at_589_nm": 2.44, "refractive_index_at_589_nm_by_polarisation": {"across c": 2.52, "along c": 2.27}, "birefringence_at_long_wavelengths": 0.056, "birefringence_at_589_nm": 0.361, "abbe_number": null, "onset_of_direct_absorption_at_1_per_μm_eV": 2.15, "onset_above_band_gap_eV": 0.14, "onset_of_direct_absorption_at_10_per_μm_eV": 2.56, "direct_absorption_at_589_nm_per_μm": 0, "efficiency_of_an_ideal_solar_cell_0.5_μm_thick_by_direct_absorption_percent": 17.9}, "ground_state": {"method": "r²SCAN", "program": "dft", "energy_above_hull_meV_per_atom": 0, "magnetic_order": "antiferromagnetic"}, "notes_on_the_results": {"notes": ["Every transition is moved up by 1.11 eV, which makes the least direct gap 2.13 eV, as in HSE06. The band gap in HSE06 is 2.01 eV, and without phonons nothing is absorbed between the two.", "The transition across r²SCAN's least direct gap is forbidden or nearly so: its Kane energy 2|p|²/m is under 0.01 eV. No transition at that point up to 3.0 eV higher has a mean Kane energy of 1 eV.", "Some polarisation reaches 1 per μm at 2.13 eV, and at 2.48 eV all of them do, a spread of 0.35 eV. By axis, it is first reached at 2.14 eV across c and 2.47 eV along c.", "Up to 9 eV, the mean ε₂, smoothed by 0.1 eV, has 7 peaks, of which the lowest in energy and the most prominent are 5.3 at 3.3 eV, 2.5 at 5.2 eV, 2.0 at 5.9 eV and 3.1 at 6.8 eV.", "The mean index rises by 0.5396 from 656 to 486 nm, for an Abbe number of 2.7, which doesn't count, since the crystal absorbs at or near those wavelengths.", "Sunlight (AM1.5G) offers 14.4 mA/cm² above the band gap of 2.01 eV, of which a film 500 nm thick on a mirror, with no reflection at its front, absorbs 11.4 by direct transitions. With only the radiative loss of a perfect absorber with that gap, a film's efficiency would be 17.9%. That is as uncertain as the absorption near the edge.", "The shift exceeds the gap that it corrects, so the strength of the absorption near the edge is uncertain. Where that absorption is strong, the index is uncertain too, even at long wavelengths. In a magnet one shift for all transitions is crude, and those within an ion's own shell, which colour many such crystals, are missing. Its magnetic order, with its orbitals, has less symmetry than the given structure, and so adds to any difference between polarisations. Domains, or warmth, would average that part out.", "The order of its spins splits polarisations that the given structure makes alike, so the spread of the onsets is unsure, and the birefringence may owe something to that order.", "The remaining notes are on the crystal's structure and ground state.", "A non-collinear magnetic order, of which none was calculated, is likely to be lower.", "Without a U, the gap in r²SCAN of a compound with moments on an open d shell can be several times too narrow.", "The ground state leaves out spin–orbit coupling, which is strong on Ru, and can change or remove the moments, and with them the order and any gap."]}, "run_times": {"this_property": ["HSE06 single point with band energies (24 atoms, 24 k-points, bands at 6 k-points, spin-polarised): 77 s on 16 vCPUs (Intel Xeon).", "r²SCAN single point with independent-particle optics (24 atoms, 112 k-points, 56-point k-mesh for the optics, 170 bands, k·p interpolation between the k-points, spin-polarised): 1.8 min on 16 vCPUs (Intel Xeon).", "r²SCAN single point with independent-particle optics (24 atoms, 112 k-points, 1 k-point for the optics, 42 empty bands, spin-polarised): 45 s on 16 vCPUs (Intel Xeon).", "Together these used 61 vCPU-minutes."]}}